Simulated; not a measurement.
{"formula": "Cs8AmO6", "space_group": "R-3", "property": "effective masses", "method": {"name": "r²SCAN+rVV10 without spin–orbit coupling or phonons, as the bare bands' conductivity masses, averaged over each edge's carriers at 300 K", "program": "The DFT code and BoltzTraP2 26.3.1"}, "notes": ["A carrier's mass is the harmonic mean over directions.", "The distance to the next band is the least at one k-point, among the states within 0.1 eV of the edge.", "The masses are averaged over magnetic domains.", "The moments are held in their order, which a real crystal may have lost at 300 K. Another order, even of nearly the same energy, can halve or double a heavy mass.", "Values are capped at 50 mₑ. A heavier mass is only rough, and the interpolation's noise can make it far too light.", "In reality an actinide's 5f bands are much changed by spin–orbit coupling and by correlation, which are left out, so the figures for any edge that is made of them are only a rough guide.", "The remaining notes are on the crystal's structure and ground state.", "Nearly all the compounds of Am from which the hull is built are copies of like elements' compounds, so a missing competing phase is likelier than usual.", "A partly filled 5f shell has several states in r²SCAN, and a calculation can end in one that is up to 0.1 eV per atom above the lowest, with another gap and another ranking of the magnetic orders. In our tests against measurement, r²SCAN bound trivalent americium too weakly, by about 0.8 eV for each Am atom, and tetravalent by 0.4. So it can make americium divalent where it really isn't.", "r²SCAN puts the filled 5f levels of americium too high and the empty ones too low, so the real gap may be much wider than r²SCAN's, as it was by 1.5 to 2 eV in our tests of three dioxides.", "The ground state's two gaps alone don't show whether spin–orbit coupling has inverted the bands.", "With spin–orbit coupling a gap in r²SCAN+rVV10 is usually too narrow, unless the bands are inverted, so it needn't be nearer the real one than the gap without.", "r²SCAN+rVV10 can choose the wrong magnetic order, or give one to a crystal that really has none."], "caution": "Some of these results are doubtful; see the notes after them.", "values": {"electron_mass_mₑ": 0.66, "electron_masses_by_direction_mₑ": {"in the ab plane": 0.79, "along c": 0.49}, "electron_density_of_states_mass_mₑ": 0.62, "effective_density_of_conduction_states_at_300_K_per_cm3": 1.2e+19, "distance_to_the_next_conduction_band_of_its_spin_eV": 0.32, "hole_mass_mₑ": 11, "hole_masses_by_direction_mₑ": {"in the ab plane": 7.8, "along c": "over 50"}, "hole_density_of_states_mass_mₑ": 7.1, "effective_density_of_valence_states_at_300_K_per_cm3": 4.7e+20, "distance_to_the_next_valence_band_of_its_spin_eV": 0.32}, "structure": {"cell": {"a": 7.134, "c": 27.715}, "sites": [["Cs", "6c", 0, 0, 0.3333], ["Cs", "18f", 0.0082, 0.3324, 0.2285], ["Am", "3a", 0, 0, 0], ["O", "18f", 0.0017, 0.2517, 0.0514]], "relaxed_in": "r²SCAN+rVV10", "starting_structure": "a guess, made by putting other elements into another crystal's structure, with its cell estimated from like compounds, by learned potentials and a fit to DFT's volumes"}, "ground_state": {"method": "r²SCAN+rVV10", "program": "dft", "energy_above_hull_meV_per_atom": 37, "magnetic_order": "antiferromagnetic", "kind_of_order_is_decided_in_this_method": false}, "notes_on_the_results": {"notes": ["Spin–orbit coupling, which is left out, takes much of r²SCAN+rVV10's gap, so the real masses may be far from these, and even several times lighter.", "Holes: 7.84 mₑ in the ab plane and 120 along c, with a harmonic mean of 11.4. Their density-of-states mass, with all bands and valleys, is 7.09 mₑ. At the edge's own wavevector, the next band of its spin lies 0.40 eV lower. Among the states within 0.1 eV of the edge, that vertical distance falls to about 0.32 eV.", "The gap of these bands, 0.46 eV, is well under HSE06's, 1.63, so their edges may be other states than the real ones, or have other shapes.", "The magnetic cell is twice as large as the crystal's primitive cell. That folds the bands, so the next band can be the same one, brought from another wavevector.", "The remaining notes are on the crystal's structure and ground state.", "The ground state's moments on americium are the spins alone, without the orbital moments that spin–orbit coupling brings. The real moments on americium, and their order, may be quite different, or they may vanish.", "The magnetic order is undecided, since the lowest states are too close to rank with confidence. The spins lie 7.1 Å or more apart and hardly couple, so they would be paramagnetic at all but the lowest temperatures."], "on_the_method": {"known_error": "We have no test on magnets or on bands as narrow as its holes', whose masses depend strongly on the functional, and whose real carriers often hop as small polarons."}}, "run_times": {"this_property": ["r²SCAN+rVV10 single point with band energies, 5 runs (30 atoms, 54 k-points, spin-polarised): from 2.9 min (bands at 230 k-points) to 9.5 min (bands at 320 k-points) on 16 vCPUs, summing to 32 min.", "BoltzTraP2, band interpolation and Boltzmann transport (30 atoms, 10 bands, 472 irreducible k-points): 4 s on 4 vCPUs (Intel Xeon).", "Together these used 8.6 vCPU-hours."]}}